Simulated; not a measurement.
{"material": "amorphous Si₂₆Ge₁₂S₅₃Te₉", "family": "selector and phase-change alloys", "design": {"base": "S", "second": "Ge", "second_percent": 12, "third": "Te", "third_percent": 9, "fourth": "Si", "fourth_percent": 26}, "nominal_atomic_percent": {"Ge": 12.0, "S": 53.0, "Si": 26.0, "Te": 9.0}, "method": "One cell of this glass, which learned potentials quenched from the melt and DFT then relaxed. One cell's values scatter about the glass's. The melts were cooled under a load, which was chosen to bring six trial glasses near their measured densities. So fast a quench leaves more disorder than a real glass has, and the composition may really crystallise or unmix. VASP then calculated the cells in r²SCAN+rVV10 at one k-point, without spin. A cell counts as relaxed if no force is over 0.15 eV/Å. A learned potential proposes how the ions follow a strain or a field, and directions in which it slides are pinned. That can leave one cell's modulus a fifth too high. The moduli are Voigt's averages, an upper bound. Neighbours are counted within 0.4 Å of the sum of their covalent radii but not across four-membered rings, and their means are over the atoms. The mean bond length averages each kind of bond's median. The formation energy is from the elements' crystals and molecules, whose runs had their own cutoff and k-meshes, with no correction. The electrons' responses are plain r²SCAN's. The spectrum is of independent electrons on a finer mesh, with the empty bands raised by HSE06's shift. Tauc's line is fitted where α is 100,000 to 400,000 per cm. The index is at 1550 nm, from that spectrum alone. The index leaves out the defects' absorption, below the Tauc gap or under 0.25 eV in r²SCAN. A nearly gapless cell's index can be a fifth from the others'.", "check_against_measurements": {"summary": "Against measurements on chalcogenide films and glasses, this method's mean error, and its root-mean-square error in a change, were: density 3% low and 4% (32 cases, and 1 with no value); Young's modulus 14% low and 20% (32 cases); index 7% high and 11% (18 cases); dielectric constant κ 4% high and 24% (8 cases, and 2 with no value); Tauc gap 22% low and 29% (27 cases). Over amorphous materials of all sorts, they were 1% high and 2% for 50 bond lengths, and 1% high and 13% for 53 coordination numbers. Between like materials the Tauc gap did no better than predicting no change. There were too few cases to judge dielectric constant κ. No formation energy or thermal conductivity was compared.", "properties": {"density": {"bar": "met", "least_change_taken_as_resolved": "10%"}, "Young's modulus": {"bar": "missed, with an error in a change of 20%, against a bar of 13% and 44% for predicting no change", "least_change_taken_as_resolved": "22%"}, "refractive index": {"bar": "missed, with an error in a change of 11%, against a bar of 3.5% and 22% for predicting no change", "least_change_taken_as_resolved": "13%"}, "mean bond length": {"bar": "missed, with an error in a change of 2.7% among films, against a bar of 2% and 22% for predicting no change", "least_change_taken_as_resolved": "4%"}, "mean coordination number": {"bar": "missed, with an error in a change of 13% (15% among films), against a bar of 10% and 69% for predicting no change", "least_change_taken_as_resolved": "17%"}}, "failed": {"Tauc gap, between like materials": "an error in a change of 29%, against a bar of 9% and 24% for predicting no change"}}, "atoms_in_the_cell": {"Ge": 12, "S": 53, "Si": 26, "Te": 9}, "density_g_per_cm3": 2.578, "youngs_modulus_gpa": 10.685, "mean_coordination": 2.72, "mean_bond_length_angstrom": 2.259, "formation_energy_ev_per_atom": -0.438, "static_dielectric_constant": 6.532, "refractive_index": 2.191, "tauc_gap_ev": 1.932, "bulk_modulus_gpa": 9.887, "shear_modulus_gpa": 4.048, "electronic_dielectric_constant": 4.634, "hse06_gap_between_levels_at_gamma_ev": 1.725, "failures": [], "structure_from_the_learned_potential": {"cubic_cell_side_angstrom": 14.138, "positions_angstrom": {"Ge": [[9.279, 10.652, 2.923], [3.32, 5.476, 12.573], [6.82, 7.685, 6.741], [7.857, 1.074, 10.781], [12.102, 8.394, 8.741], [6.673, 12.951, 7.959], [3.643, 13.569, 13.603], [3.843, 0.206, 9.277], [8.047, 13.352, 4.652], [8.705, 9.04, 8.161], [9.975, 11.32, 8.347], [8.711, 4.321, 9.527]], "S": [[12.817, 1.06, 8.297], [7.906, 6.092, 5.517], [6.737, 7.445, 1.236], [5.224, 8.835, 4.25], [6.418, 11.064, 12.045], [13.5, 4.21, 0.87], [1.782, 0.46, 0.111], [2.568, 6.74, 6.257], [4.072, 11.949, 9.31], [12.091, 8.954, 11.005], [8.475, 8.659, 10.454], [10.028, 2.306, 10.045], [1.799, 9.836, 6.849], [1.155, 10.372, 10.467], [12.489, 10.48, 3.36], [12.899, 13.591, 1.207], [4.989, 2.54, 0.019], [1.55, 13.944, 6.407], [6.414, 4.529, 2.825], [1.105, 3.133, 7.602], [11.365, 10.48, 0.007], [3.331, 7.963, 9.606], [0.272, 7.361, 8.897], [13.074, 7.732, 1.664], [12.65, 0.29, 4.553], [12.405, 4.592, 9.161], [7.731, 1.822, 4.445], [9.361, 12.043, 10.448], [4.743, 0.134, 11.665], [6.154, 6.066, 8.31], [1.618, 12.996, 3.353], [5.117, 3.784, 5.961], [13.508, 7.695, 5.257], [5.077, 7.092, 12.286], [4.041, 9.193, 0.887], [4.406, 1.693, 3.354], [8.422, 10.338, 5.159], [3.57, 5.716, 0.806], [1.585, 0.249, 9.784], [11.185, 4.902, 12.306], [0.883, 2.38, 3.845], [10.993, 2.189, 0.462], [8.128, 3.234, 7.559], [8.024, 1.052, 13.105], [3.214, 11.582, 12.731], [1.711, 9.017, 3.414], [6.833, 10.88, 2.31], [5.162, 13.343, 1.055], [7.951, 4.479, 13.915], [9.753, 8.482, 2.234], [13.169, 2.358, 11.857], [6.846, 10.585, 8.494], [0.764, 11.124, 0.552]], "Si": [[6.876, 4.762, 6.81], [13.098, 3.12, 7.739], [7.768, 10.632, 10.46], [13.73, 8.74, 3.408], [0.822, 13.109, 1.371], [1.414, 8.324, 5.38], [1.405, 8.242, 10.603], [11.667, 3.465, 10.806], [6.863, 2.824, 13.134], [12.985, 11.87, 14.049], [7.892, 1.516, 2.264], [0.646, 0.373, 4.537], [5.696, 9.013, 2.147], [2.118, 8.013, 7.9], [13.193, 10.684, 10.554], [12.861, 2.378, 4.029], [8.182, 3.811, 1.801], [4.692, 12.095, 11.296], [4.822, 7.262, 0.196], [6.446, 10.58, 4.468], [5.597, 1.234, 1.614], [5.894, 2.977, 4.178], [12.27, 3.456, 13.454], [11.888, 3.328, 2.039], [11.627, 9.291, 1.766], [0.801, 1.051, 8.007]], "Te": [[11.812, 3.878, 5.75], [1.126, 7.216, 12.756], [6.3, 3.387, 10.753], [9.326, 13.58, 7.121], [12.815, 12.834, 11.755], [5.269, 12.487, 5.603], [10.171, 5.014, 2.78], [12.637, 11.107, 8.074], [9.467, 13.779, 2.183]]}}, "structure_relaxed_by_dft": {"cubic_cell_side_angstrom": 14.204, "positions_angstrom": {"Ge": [[8.983, 10.593, 3.473], [3.372, 5.487, 12.564], [6.53, 7.333, 7.082], [7.961, 1.102, 10.879], [12.196, 8.444, 8.762], [6.856, 12.877, 7.86], [3.839, 13.644, 13.589], [3.951, 0.108, 9.236], [8.304, 12.955, 4.233], [8.664, 8.821, 8.239], [10.068, 11.096, 8.219], [8.799, 4.228, 9.441]], "S": [[12.961, 1.11, 8.257], [7.642, 5.815, 5.803], [6.693, 7.342, 1.411], [4.88, 8.686, 4.288], [6.624, 11.177, 12.045], [13.402, 4.527, 0.868], [2.043, 0.59, 14.2], [2.418, 6.896, 6.221], [4.218, 11.922, 9.368], [12.124, 9.092, 11.013], [8.523, 8.638, 10.568], [10.175, 2.293, 10.018], [1.824, 9.991, 6.945], [1.162, 10.496, 10.584], [12.528, 10.925, 3.404], [13.126, 14.015, 0.971], [5.177, 2.496, 0.03], [1.592, 14.104, 6.298], [6.351, 4.431, 2.977], [1.214, 3.165, 7.655], [11.422, 10.952, 14.194], [3.359, 8.079, 9.612], [0.309, 7.466, 8.983], [13.083, 8.223, 1.64], [12.751, 0.469, 4.473], [12.592, 4.606, 9.263], [7.688, 1.664, 4.549], [9.488, 12.028, 10.244], [4.915, 0.121, 11.646], [5.668, 5.649, 8.437], [1.64, 13.242, 3.237], [4.946, 3.404, 6.004], [13.474, 8.054, 5.241], [5.191, 7.039, 12.372], [4.021, 9.094, 0.873], [4.439, 1.506, 3.268], [8.08, 9.495, 5.311], [3.605, 5.606, 0.726], [1.67, 0.158, 9.682], [11.119, 4.948, 12.285], [0.92, 2.561, 3.821], [10.989, 2.402, 0.59], [7.873, 2.907, 7.755], [8.262, 1.108, 13.191], [3.402, 11.629, 12.782], [1.651, 9.38, 3.482], [6.679, 10.757, 2.554], [5.385, 13.342, 0.941], [8.042, 4.53, 14.179], [9.807, 8.923, 2.196], [13.158, 2.428, 12.053], [6.924, 10.514, 8.492], [0.784, 11.408, 0.434]], "Si": [[6.59, 4.406, 6.993], [13.285, 3.177, 7.803], [7.883, 10.629, 10.42], [13.736, 9.151, 3.429], [0.934, 13.398, 1.229], [1.343, 8.578, 5.414], [1.453, 8.366, 10.66], [11.739, 3.49, 10.862], [7.076, 2.85, 13.305], [13.118, 12.229, 13.982], [7.977, 1.526, 2.395], [0.679, 0.539, 4.451], [5.566, 8.887, 2.252], [2.105, 8.129, 7.926], [13.262, 10.781, 10.534], [12.973, 2.568, 4.031], [8.177, 3.835, 1.99], [4.859, 12.139, 11.324], [4.868, 7.18, 0.213], [6.211, 10.3, 4.678], [5.738, 1.148, 1.596], [5.87, 2.764, 4.223], [12.216, 3.622, 13.555], [11.905, 3.567, 2.117], [11.677, 9.82, 1.777], [0.881, 1.073, 7.964]], "Te": [[11.992, 4.031, 5.844], [1.244, 7.34, 12.823], [6.5, 3.452, 10.948], [9.447, 13.226, 6.756], [12.887, 13.013, 11.62], [5.221, 12.301, 5.74], [10.112, 5.114, 3.013], [12.762, 11.106, 8.022], [9.734, 13.982, 2.236]]}}, "run_times": ["melt and quench on a learned NEP in LAMMPS, and an anneal on PET-MAD-S 1.6, 6 runs (100 atoms): 914 to 1,375 s each on 4 vCPUs (AMD EPYC).", "r²SCAN+rVV10 relaxation in VASP, 6 runs (100 atoms): 393 to 3,324 s each on 16 vCPUs (AMD EPYC, Intel Xeon).", "r²SCAN response to a field in VASP, 4 runs (100 atoms): 925 to 2,757 s each on 16 vCPUs (AMD EPYC, Intel Xeon).", "r²SCAN+rVV10 force constants in VASP, 4 runs (100 atoms): 386 to 870 s each on 16 vCPUs (AMD EPYC, Intel Xeon).", "r²SCAN+rVV10 elastic constants in VASP, 6 runs (100 atoms): 1,080 to 1,620 s each on 16 vCPUs (AMD EPYC).", "HSE06 levels in VASP, 4 runs (100 atoms): 125 to 176 s each on 16 vCPUs (AMD EPYC).", "r²SCAN optical spectrum in VASP, 4 runs (100 atoms): 324 to 1,046 s each on 16 vCPUs (AMD EPYC, Intel Xeon)."]}